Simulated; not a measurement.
{"formula": "Cu15Al4Si", "space_group": "P4/mmm", "property": "relaxed structure and formation energy", "method": {"name": "r²SCAN", "program": "dft", "known_error": "On alloys and other crystals with few anions or none in our tests, it missed measured formation enthalpies by 0.05 eV per atom and volumes by 1.5% on average. Its competing phases and elements may have used any of our builds. Put on one zero, their energies agreed within 0.13 meV per atom in nine of ten, but about one magnetic run in fifty ended in another state."}, "notes": ["A learned potential took the relaxation's first steps, and DFT finished it. No distortion of lower symmetry was looked for, except any that an order of spins or orbitals brings, so the crystal may be unstable against one.", "The hull is built from a list of measured and predicted phases of these elements, in the same method. Most of those were relaxed by a learned potential and then loosely by DFT, which in a few left the potential's cell as it was.", "In our tests the cohesive energies of 22 transition metals missed by 0.4 eV per atom on average, and a compound carries its elements' errors in proportion.", "The states at the Fermi level are averaged over about 0.1 eV.", "A label such as Cu1 counts that element's sites, in the structure's order.", "The formation energy is relative to fcc Cu, fcc Al and diamond Si.", "Our list of phases has no other structure of this formula, so none was compared."], "structure": {"cell": {"a": 3.633, "c": 18.161}, "sites": [["Cu", "1a", 0, 0, 0], ["Cu", "2e", 0, 0.5, 0.5], ["Cu", "2g", 0, 0, 0.1975], ["Cu", "2g", 0, 0, 0.3993], ["Cu", "4i", 0, 0.5, 0.0966], ["Cu", "4i", 0, 0.5, 0.2986], ["Al", "2h", 0.5, 0.5, 0.1983], ["Al", "2h", 0.5, 0.5, 0.3995], ["Si", "1c", 0.5, 0.5, 0]], "relaxed_in": "r²SCAN", "before_relaxation": {"source": "a calculated one from the Alexandria database", "space_group": "P4/mmm", "cell": {"a": 3.661, "c": 18.505}, "sites": [["Cu", "1a", 0, 0, 0], ["Cu", "2e", 0, 0.5, 0.5], ["Cu", "2g", 0, 0, 0.1967], ["Cu", "2g", 0, 0, 0.3985], ["Cu", "4i", 0, 0.5, 0.0962], ["Cu", "4i", 0, 0.5, 0.2978], ["Al", "2h", 0.5, 0.5, 0.1971], ["Al", "2h", 0.5, 0.5, 0.3987], ["Si", "1c", 0.5, 0.5, 0]]}}, "values": {"formation_energy_eV_per_atom": -0.162, "energy_above_hull_meV_per_atom": 14, "cohesive_energy_eV_per_atom": 4.03, "band_gap_eV": 0.0, "states_at_fermi_level_per_eV_per_atom": 0.26, "unenhanced_sommerfeld_coefficient_mJ_per_K2_per_mol_of_atoms": 0.62, "density_g_per_cm3": 7.55, "volume_Å3_per_atom": 11.98, "magnetic_order": "none", "dimensions_of_bonding": 3, "is_polar": false, "nearest_neighbours_Å": {"Cu–Cu": 2.53, "Cu–Si": 2.53, "Cu–Al": 2.57}, "neighbours": {"Cu1": "8 Cu at 2.53 Å and 4 Si at 2.57 Å [cuboctahedron]", "Cu2, Cu3, Cu4 and Cu6": "8 Cu at 2.57 to 2.58 Å and 4 Al at 2.57 to 2.58 Å [cuboctahedron]", "Cu5": "8 Cu (2 at 2.53, 4 at 2.57 and 2 at 2.58 Å), 2 Si at 2.53 Å and 2 Al at 2.59 Å [cuboctahedron]", "Al1 and Al2": "12 Cu at 2.57 to 2.59 Å [cuboctahedron]", "Si": "12 Cu (8 at 2.53 and 4 at 2.57 Å) [cuboctahedron]"}, "shortest_distances_of_other_pairs_Å": {"Al–Si": 3.6, "Al–Al": 3.63, "Si–Si": 3.63}, "lowest_mixture_of_other_formulas": [{"formula": "Cu3Al", "space_group": "Pmmn", "share_of_atoms": 0.533, "formation_energy_eV_per_atom": -0.199, "structure_is_from": "the Materials Project"}, {"formula": "Cu4Si", "space_group": "P2_13", "share_of_atoms": 0.25, "formation_energy_eV_per_atom": -0.081, "structure_is_from": "our own calculations"}, {"formula": "Cu9Al4", "space_group": "P-43m", "share_of_atoms": 0.217, "formation_energy_eV_per_atom": -0.23, "structure_is_from": "the Materials Project"}], "energy_above_that_mixture_meV_per_atom": 14}, "notes_on_the_results": {"notes": ["The relaxed crystal is itself among the listed phases, one from Alexandria.", "No lower state came from starting with parallel spins."]}, "run_times": {"relaxation_and_ground_state": ["The learned potential PET-MAD, first guess at the structure, which DFT may not use (20 atoms): 13 s on 4 vCPUs (Intel Xeon).", "r²SCAN single point, 4 runs (20 atoms): from 13 s (128 k-points, light settings) to 24 s (128 k-points, spin-polarised, light settings) on 4 vCPUs (AMD EPYC), summing to 76 s.", "r²SCAN single point (20 atoms, 900 k-points): 28 s on 16 vCPUs (AMD EPYC).", "r²SCAN relaxation (20 atoms, 162 k-points, 5 steps): 13 s on 16 vCPUs (AMD EPYC).", "r²SCAN single point with band energies (20 atoms, 256 k-points, bands at 124 k-points): 26 s on 16 vCPUs (AMD EPYC).", "Together these used 24 vCPU-minutes."]}}